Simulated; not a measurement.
{"formula": "Bi4Mn3ScO12", "space_group": "C2", "property": "effective masses", "method": {"name": "r²SCAN+U without spin–orbit coupling or phonons, as the bare bands' conductivity masses, averaged over each edge's carriers at 300 K", "program": "The DFT code and BoltzTraP2 26.3.1"}, "notes": ["A carrier's mass is the harmonic mean over directions.", "The distance to the next band is the least at one k-point, among the states within 0.1 eV of the edge.", "A density-of-states mass is that of one band with both spins which would hold as many carriers.", "The moments are held in their order, which a real crystal may have lost at 300 K. Another order, even of nearly the same energy, can halve or double a heavy mass.", "Values are capped at 50 mₑ. A heavier mass is only rough, and the interpolation's noise can make it far too light.", "These masses can depend strongly on the U, and with the same U two codes differed by a quarter in one of our tests. Real carriers in such a crystal may hop as small polarons, which are left out.", "Coordinates of k are in the reciprocal axes of the conventional cell.", "The remaining notes are on the crystal's structure and ground state.", "In our tests on oxides, the gap in r²SCAN with a U missed measured ones by 0.5 eV on average, and was about as often too wide as too narrow.", "r²SCAN+U can choose the wrong magnetic order, or give one to a crystal that really has none."], "caution": "Some of these results are doubtful; see the notes after them.", "structure": {"cell": {"a": 9.591, "b": 5.726, "c": 9.854, "beta": 109.06}, "sites": [["Bi", "4c", 0.1295, 0, 0.3695], ["Bi", "4c", 0.1428, 0.5679, 0.8792], ["Mn", "2a", 0, 0.988, 0], ["Mn", "4c", 0.244, 0.5343, 0.2512], ["Sc", "2b", 0, 0.5607, 0.5], ["O", "4c", 0.0857, 0.6152, 0.3303], ["O", "4c", 0.1079, 0.95, 0.8359], ["O", "4c", 0.1409, 0.2045, 0.119], ["O", "4c", 0.1432, 0.7312, 0.0867], ["O", "4c", 0.156, 0.8441, 0.5857], ["O", "4c", 0.1612, 0.3554, 0.6301]], "relaxed_in": "r²SCAN+U (U = 1.7 eV on Mn)", "starting_structure": "a calculated one from the Materials Project"}, "values": {"electron_mass_mₑ": 4.0, "electron_masses_by_direction_mₑ": {"along b": 1.5, "along c": 18, "normal to the bc plane": "over 50"}, "electron_density_of_states_mass_mₑ": 5.7, "effective_density_of_conduction_states_at_300_K_per_cm3": 3.4e+20, "conduction_bottom_at": "near k = (0.01, 0.49, −0.48)", "distance_to_the_next_conduction_band_of_its_spin_eV": 0.38, "distance_to_the_conduction_bottom_of_the_other_spin_eV": 1.32, "hole_mass_mₑ": 2.7, "hole_masses_by_direction_mₑ": {"at 2° from a": 1.5, "along b": 3.4, "at 2° from the normal to the ab plane": 8.8}, "hole_density_of_states_mass_mₑ": 1.6, "effective_density_of_valence_states_at_300_K_per_cm3": 5.2e+19, "valence_top_at": "Γ", "distance_to_the_next_valence_band_of_its_spin_eV": 0.6, "distance_to_the_valence_top_of_the_other_spin_eV": 1.14}, "ground_state": {"method": "r²SCAN+U", "program": "dft", "energy_above_hull_meV_per_atom": 29, "magnetic_order": "ferromagnetic", "kind_of_order_is_decided_in_this_method": false}, "notes_on_the_results": {"notes": ["Electrons, whose edge lies at a point near k = (0.01, 0.49, −0.48): 1.49 mₑ along b, 18.1 along c and 62 normal to the bc plane, with a harmonic mean of 4.05. Their density-of-states mass, that of one band with both spins which would hold as many carriers as all their valleys do, is 5.68 mₑ. At the edge's own wavevector, the next band of its spin lies 0.81 eV higher. Among the states within 0.1 eV of the edge, that vertical distance falls to about 0.38 eV. The other spin's edge lies about 1.32 eV higher.", "HSE06 puts the conduction bottom at zone-boundary point k = (0.5, 0.5, −0.5), so the electrons' masses may differ from these.", "The gap of these bands, 0.90 eV, is well under HSE06's, 2.22, but HSE06 can overstate the gaps of such compounds, so either may be the nearer.", "The remaining notes are on the crystal's structure and ground state.", "The magnetic order is undecided, since the lowest states are too close to rank with confidence."], "on_the_method": {"known_error": "We have no test on magnets or on bands as narrow as its electrons', whose masses depend strongly on the functional and the U, and whose real carriers often hop as small polarons."}}, "run_times": {"this_property": ["r²SCAN+U single point with band energies, 6 runs (20 atoms, 192 k-points, spin-polarised): from 29 s (bands at 1 k-point) to 2.6 min (bands at 320 k-points) on 16 vCPUs (AMD EPYC), summing to 9.1 min.", "BoltzTraP2, band interpolation and Boltzmann transport (20 atoms, 4 bands, 585 irreducible k-points): 6 s on 4 vCPUs (AMD EPYC).", "Together these used 2.4 vCPU-hours."]}}